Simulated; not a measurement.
{"formula": "Ra3Al2Ge2", "space_group": "Immm", "property": "electric field gradients and quadrupole couplings", "method": {"name": "r²SCAN", "program": "dft", "known_error": "In our tests on 74 crystals, 83 quadrupole couplings of various elements lay typically 10% from the measured ones, and within 25% four times in five, though small ones can be far off."}, "notes": ["The gradients are for atoms at rest. Vzz is the tensor's principal value of largest size. A coupling is the size of eQVzz/h, for the isotope's tabulated quadrupole moment Q (Stone, IAEA, INDC(NDS)-0833, 2021). A site's number counts its element's sites in the structure's order.", "We haven't compared a gradient at Ra1 and Ra2 with measurement, so the known error doesn't cover it.", "The values leave out spin–orbit coupling.", "The remaining notes are on the crystal's structure and ground state.", "Nearly all the compounds of Ra from which the hull is built are copies of like elements' compounds, so a missing competing phase is likelier than usual."], "values": {"sites": {"Ra1": {"Vzz_1e21_V_per_m2": 14.3, "asymmetry": 0.23}, "Ra2": {"Vzz_1e21_V_per_m2": -7.63, "asymmetry": 0.56}, "Al": {"Vzz_1e21_V_per_m2": -1.03, "asymmetry": 0.41, "Vzz_axis": "along c (towards a neighbouring Al)", "isotope": "27Al", "quadrupole_coupling_size_MHz": 3.64, "highest_NQR_line_MHz": 1.06}, "Ge": {"Vzz_1e21_V_per_m2": 2.45, "asymmetry": 0.58, "isotope": "73Ge", "quadrupole_coupling_size_MHz": 11.6, "highest_NQR_line_MHz": 1.88}}}, "structure": {"cell": {"a": 4.409, "b": 5.339, "c": 20.445}, "sites": [["Ra", "2a", 0, 0, 0], ["Ra", "4j", 0.5, 0, 0.184], ["Al", "4i", 0, 0, 0.4362], ["Ge", "4j", 0.5, 0, 0.3675]], "relaxed_in": "r²SCAN", "starting_structure": "a guess, made by putting other elements into another crystal's structure, with its cell estimated from like compounds, by learned potentials and a fit to DFT's volumes"}, "ground_state": {"method": "r²SCAN", "program": "dft", "energy_above_hull_meV_per_atom": 0, "magnetic_order": "none"}, "notes_on_the_results": {"notes": ["By Löwdin's projections, Al's p orbital along the axis of Vzz holds 0.72 electrons, and the two across it 0.70 each on average. These counts move charge from anions to cations, so they compare only between sites with like neighbours, and to about 0.03 electron. In our tests an imbalance of under 0.2 electron followed the gradient poorly.", "At Ra1, Ra2 and Ge, a coarser mesh of k-points may change the gradient by up to a quarter, or by 0.04 × 10²¹ V/m² where it is small."]}, "run_times": {"this_property": ["r²SCAN single point with electric field gradients, 2 runs (7 atoms): 11 s (972 k-points) and 21 s (1,600 k-points) on 16 vCPUs (Intel Xeon).", "r²SCAN single point (7 atoms, 392 k-points): 27 s on 4 vCPUs (Intel Xeon).", "Together these used 10 vCPU-minutes."]}}